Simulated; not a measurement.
{"formula": "NiPt2Se6", "space_group": "C2/m", "property": "plasma frequency and Fermi velocity", "method": {"name": "r²SCAN+rVV10", "program": "The DFT code and BoltzTraP2 26.3.1", "known_error": "In our tests on 28 metals, its plasma frequencies missed the measured ones by 13% in the median and were mostly too high, most of all in the magnets Fe and FeSn, at 1.7 and 2.6 times the measured."}, "notes": ["BoltzTraP2 interpolated the bands from 793 irreducible k-points. The sums over the Fermi surface are at 300 K, without spin–orbit coupling. The plasma frequency is Drude's, unscreened. All electrons are taken to have one mean free path λ, which isn't calculated. Correlations that make electrons heavier are left out."], "caution": "Some of these results are doubtful; see the notes after them.", "structure": {"cell": {"a": 11.581, "b": 3.628, "c": 10.14, "beta": 113.79}, "sites": [["Ni", "2a", 0, 0, 0], ["Pt", "4i", 0.3363, 0, 0.6705], ["Se", "4i", 0.0031, 0, 0.237], ["Se", "4i", 0.3259, 0, 0.4181], ["Se", "4i", 0.3514, 0, 0.923]], "relaxed_in": "r²SCAN+rVV10", "starting_structure": "a calculated one from the Alexandria database"}, "values": {"plasma_frequency_eV": 0.72, "rms_fermi_velocity_1e5_m_per_s": 1.99, "resistivity_times_mean_free_path_1e-16_ohm_m2": 202, "lowest_plasma_frequency_eV": 0.65, "highest_plasma_frequency_eV": 0.81, "resistivity_times_mean_free_path_along_best_axis_1e-16_ohm_m2": 151, "resistivity_times_mean_free_path_along_worst_axis_1e-16_ohm_m2": 255}, "ground_state": {"method": "r²SCAN+rVV10", "program": "dft", "energy_above_hull_meV_per_atom": 30, "magnetic_order": "none"}, "notes_on_the_results": {"notes": ["The plasma frequency is 0.81 eV along a, 0.70 normal to the ab plane and 0.65 along b, with a root mean square of 0.72. On their own k-mesh, these sums have 0.11 states per eV and atom at the Fermi level.", "The resistivity times λ is 151 × 10⁻¹⁶ Ω m² at 3° from a, 230 at 3° from the normal to the ab plane and 255 along b, with a harmonic mean of 202.", "In this method it has few carriers, whose number rests on a slight overlap of the bands, so these figures are only rough.", "The remaining notes are on the crystal's structure and ground state.", "The ground state's bands, in r²SCAN+rVV10, touch or overlap only slightly, and that functional can close a real gap.", "Spin–orbit coupling takes the ground state's density of states at the Fermi level from 0.11 to 0.14 per eV per atom."]}, "run_times": {"this_property": ["r²SCAN+rVV10 single point with band energies, 5 runs (9 atoms, 288 k-points): from 14 s (bands at 125 k-points) to 25 s (bands at 793 k-points) on 16 vCPUs (AMD EPYC), summing to 93 s.", "BoltzTraP2, band interpolation and Boltzmann transport, 3 runs (9 atoms, 4 bands): from 2 s (125 irreducible k-points) to 5 s (793 irreducible k-points) on 4 vCPUs (Intel Xeon), summing to 9 s.", "Together these used 25 vCPU-minutes."]}}